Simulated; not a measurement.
{"formula": "Mn2CoAl", "space_group": "P4mm", "property": "orbital make-up of the electronic states", "method": {"name": "r²SCAN, with Löwdin's projections of the states", "program": "our DFT code", "known_error": "In our tests on 61 crystals, our DFT code and VASP agreed within 0.05 eV on a centre and 1 point on a share nine times in ten, but another choice of orbitals often changes a share by 10 to 60% of itself, and typically moves a centre by 0.1 eV, or by 0.3 for an early metal's d and 0.7 for a metal's p."}, "notes": ["Our DFT code projects the states on free atoms' orbitals, made orthogonal by Löwdin's method, and our own script averages over energy, so counts and shares are approximate.", "A shell's centre is the mean energy of the middle 80% of its filled states, over all its element's atoms, and its marks are the means around their 10% and 90% points. Its count includes its share of the bonds, so a formally empty shell has one too.", "Energies are from the Fermi level, and states are counted down to −12 eV, or −17 for Al 3p. A shell may have gaps between its marks, so its centre is a mean and needn't be a level. Weight in a distant band can pull a mark far out, and the centre too.", "Densities of states are of both spins, and are converged to about 5%, except beside narrow peaks and in dips. Those at the Fermi level are averaged over about 0.1 eV, so beside a steep edge they take in its tail.", "The rest of the states lies in shells that aren't named, such as most elements' outer s, or in no orbital, as between the atoms. Most metals' empty p shells aren't projected on, so their neighbours' counts and shares take in part of that weight.", "The remaining notes are on the crystal's structure and ground state.", "r²SCAN puts the magnetic metals Cr, Fe and Co too low in energy beside many of their compounds, so one that has been made can seem unstable, most of all where that element is among its competing phases.", "r²SCAN can give a metal moments that are too large, or that the real one lacks, and can choose the wrong order.", "r²SCAN's large moments on Mn made several metals' volumes over 5% too large in our tests."], "caution": "The crystal's structure or ground state is in some doubt; see the notes after the results.", "structure": {"cell": {"a": 2.963, "c": 5.829}, "sites": [["Mn", "1a", 0, 0, 0], ["Mn", "1b", 0.5, 0.5, 0.2563], ["Co", "1a", 0, 0, 0.4937], ["Al", "1b", 0.5, 0.5, 0.7214]], "relaxed_in": "r²SCAN", "starting_structure": "a calculated one from the Alexandria database"}, "values": {"filled_shells": {"Mn 3d": {"electrons_per_atom": 5.7, "centre_eV": -2.84, "lower_mark_eV": -4.4, "upper_mark_eV": -0.9}, "Co 3d": {"electrons_per_atom": 7.9, "centre_eV": -2.11, "lower_mark_eV": -4.1, "upper_mark_eV": -0.9}, "Al 3p": {"electrons_per_atom": 2.6, "centre_eV": -3.78, "lower_mark_eV": -7.3, "upper_mark_eV": -1.0}}, "states_at_the_fermi_level_per_eV_per_atom": 0.52, "mean_states_per_eV_per_atom_in_ranges_from_the_fermi_level": {"−1.5 to 0 eV": 0.98, "−0.3 to 0 eV": 0.63, "0 to 0.3 eV": 0.36, "0 to 1.5 eV": 0.63}, "shares_at_the_fermi_level_percent": {"Mn 3d": 61, "Co 3d": 12, "Al 3p": 8, "the rest": 19}, "states_at_the_fermi_level_per_eV_per_atom_of_its_element": {"Mn 3d": 0.64, "Co 3d": 0.25, "Al 3p": 0.16}}, "ground_state": {"method": "r²SCAN", "program": "our DFT code", "energy_above_hull_meV_per_atom": 37, "magnetic_order": "ferrimagnetic"}, "notes_on_the_results": {"notes": ["Within 1.5 eV of the Fermi level the density of states, per eV and atom and averaged over about 0.1 eV, is highest (1.94) at −1.30 eV. It stays above half of that from −1.83 to −0.83 eV, which reaches beyond those 1.5 eV. Within 1.5 eV of the Fermi level it is lowest (0.31) at +0.25 eV.", "The remaining notes are on the crystal's structure and ground state.", "The crystal lies 37 meV per atom above another structure of this formula, one from our own calculations in space group Fm-3m.", "Another structure of this formula, one from the Materials Project in space group F-43m, lies 8 meV per atom below the crystal."]}, "run_times": {"this_property": ["Our DFT code, r²SCAN single point with density of states (4 atoms, 864 k-points, 5,324-point k-mesh for the density of states, spin-polarised): 83 s on 4 vCPUs (AMD EPYC)."]}}